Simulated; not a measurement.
{"formula": "TlMo6O17", "space_group": "P-3m1", "property": "magnetic ground state among collinear orders", "method": {"name": "r²SCAN", "program": "dft", "known_error": "On oxides and halides that come out as metals without a U in our tests, it told rightly whether a magnet has a net moment or is an antiferromagnet in 25 of 44, and gave moments to 32 of 38 that have no magnetic order. Its competing phases and elements may have used any of our builds. Put on one zero, their energies agreed within 0.13 meV per atom in nine of ten, but about one magnetic run in fifty ended in another state."}, "notes": ["The values leave out spin–orbit coupling."], "caution": "Some of these results are doubtful; see the notes after them.", "values": {"magnetic_order": "none", "kind_of_order_is_decided_in_this_method": true, "net_moment_μB_per_formula_unit": 0.0}, "structure": {"cell": {"a": 5.543, "c": 14.039}, "sites": [["Tl", "1a", 0, 0, 0], ["Mo", "2c", 0, 0, 0.2866], ["Mo", "2d", "1/3", "2/3", 0.1414], ["Mo", "2d", "1/3", "2/3", 0.569], ["O", "2d", "1/3", "2/3", 0.0184], ["O", "3f", 0.5, 0, 0.5], ["O", "6i", 0.1587, 0.8413, 0.1827], ["O", "6i", 0.1637, 0.8363, 0.6535]], "relaxed_in": "r²SCAN", "starting_structure": "a calculated one from the Materials Project"}, "ground_state": {"method": "r²SCAN", "program": "dft", "energy_above_hull_meV_per_atom": 0}, "notes_on_the_results": {"notes": ["In r²SCAN+U the crystal comes out antiferromagnetic instead.", "No lower state came from starting with parallel or opposed spins.", "The ground state's Fermi level lies about 0.9 eV above a gap of about 1.5 eV, with 3 electrons between them for every 24 atoms."]}}